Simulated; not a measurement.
{"formula": "K2TaF7", "space_group": "P2_1/c", "property": "relaxed structure and formation energy", "method": {"name": "r²SCAN", "program": "dft", "known_error": "On oxides and halides in our tests, it missed measured formation enthalpies by 0.07 eV per atom and volumes by 1% on average. Its competing phases and elements may have used any of our builds. Put on one zero, their energies agreed within 0.13 meV per atom in nine of ten, but about one magnetic run in fifty ended in another state."}, "notes": ["A learned potential took the relaxation's first steps, and DFT finished it. No distortion of lower symmetry was looked for, except any that an order of spins or orbitals brings, so the crystal may be unstable against one.", "The values with spin–orbit coupling rest on a further run, with no atom moved. All the others leave it out.", "The hull is built from a list of measured and predicted phases of these elements, in the same method. Most of those were relaxed by a learned potential and then loosely by DFT, which in a few left the potential's cell as it was.", "In our tests the cohesive energies of 22 transition metals missed by 0.4 eV per atom on average, and a compound carries its elements' errors in proportion.", "A label such as K1 counts that element's sites, in the structure's order.", "The formation energy is relative to bcc K, bcc Ta and F₂ molecules.", "The gap of a halide in r²SCAN is typically 25 to 35% too narrow, by our tests."], "values": {"formation_energy_eV_per_atom": -3.473, "energy_above_hull_meV_per_atom": 0, "cohesive_energy_eV_per_atom": 5.05, "band_gap_eV": 6.39, "gap_is_direct": true, "least_direct_gap_eV": 6.39, "density_g_per_cm3": 4.18, "volume_Å3_per_atom": 15.57, "magnetic_order": "none", "formation_energy_with_spin_orbit_eV_per_atom": -3.471, "band_gap_with_spin_orbit_eV": 6.3, "least_direct_gap_with_spin_orbit_eV": 6.3, "dimensions_of_bonding": 3, "is_polar": false, "nearest_neighbours_Å": {"Ta–F": 1.94, "K–F": 2.63}, "neighbours": {"K1": "9 F at 2.64 to 2.87 Å", "K2": "10 F (9 at 2.63 to 2.86 and 1 at 3.39 Å)", "Ta": "7 F at 1.94 to 1.98 Å", "F1, F2, F6 and F7": "1 Ta at 1.97 to 1.98 Å and 3 K at 2.67 to 2.87 Å", "F3 and F5": "1 Ta at 1.94 to 1.96 Å and 2 K at 2.63 to 2.85 Å", "F4": "1 Ta at 1.95 Å and 3 K (1 at 2.78, 1 at 2.80 and 1 at 3.39 Å)"}, "shortest_distances_of_other_pairs_Å": {"K–Ta": 3.8}, "lowest_mixture_of_other_formulas": [{"formula": "K3TaF8", "space_group": "P6_3mc", "share_of_atoms": 0.6, "formation_energy_eV_per_atom": -3.392, "structure_is_from": "the Materials Project"}, {"formula": "KTaF6", "space_group": "P4_2/mcm", "share_of_atoms": 0.4, "formation_energy_eV_per_atom": -3.513, "structure_is_from": "the Materials Project"}], "energy_above_that_mixture_meV_per_atom": -32}, "measured": ["Measured at an unlisted temperature: a = 5.856 Å, b = 12.708 Å, c = 8.513 Å and β = 90.17° (Torardi et al., Journal of Solid State Chemistry 67, 21, 1987; COD 1530889). The relaxed volume is 1.7% smaller. In the measured cell, the relaxed fractional coordinates put every atom within 0.08 Å of its measured place.", "Measured: volume 15.84 Å³/atom (diffraction)."], "structure": {"cell": {"a": 5.784, "b": 12.664, "c": 8.505, "beta": 89.95}, "sites": [["K", "4e", 0.2361, 0.2173, 0.0553], ["K", "4e", 0.2367, 0.56, 0.1798], ["Ta", "4e", 0.2742, 0.6289, 0.7199], ["F", "4e", 0.0435, 0.6075, 0.8884], ["F", "4e", 0.0443, 0.744, 0.6981], ["F", "4e", 0.1938, 0.6256, 0.4986], ["F", "4e", 0.2076, 0.0216, 0.2081], ["F", "4e", 0.4343, 0.0768, 0.8697], ["F", "4e", 0.4635, 0.7423, 0.2069], ["F", "4e", 0.4656, 0.6101, 0.9088]], "relaxed_in": "r²SCAN", "before_relaxation": {"source": "a measured one from the Crystallography Open Database", "space_group": "P2_1/c", "cell": {"a": 5.856, "b": 12.708, "c": 8.513, "beta": 90.17}, "sites": [["K", "4e", 0.2358, 0.2157, 0.0559], ["K", "4e", 0.2378, 0.5597, 0.1828], ["Ta", "4e", 0.273, 0.6289, 0.7226], ["F", "4e", 0.0431, 0.6078, 0.8872], ["F", "4e", 0.0444, 0.7422, 0.6989], ["F", "4e", 0.1886, 0.6226, 0.5048], ["F", "4e", 0.2149, 0.021, 0.2152], ["F", "4e", 0.441, 0.0789, 0.8682], ["F", "4e", 0.4566, 0.743, 0.2118], ["F", "4e", 0.4606, 0.6105, 0.9108]]}}, "notes_on_the_results": {"notes": ["Another structure of this formula, one from the Materials Project in space group Pnma, lies 11 meV per atom above the crystal.", "The relaxed crystal is itself among the listed phases, one from the Materials Project, and the Materials Project or the COD lists a sample in its space group.", "No moments survive from a start with parallel spins.", "The band gap is direct, at the zone-boundary point k = (0.5, 0, 0). Here k is in the reciprocal axes of the conventional cell."]}, "run_times": {"relaxation_and_ground_state": ["The learned potential PET-MAD, first guess at the structure, which DFT may not use (40 atoms): 28 s on 4 vCPUs (Intel Xeon).", "r²SCAN single point, 2 runs (40 atoms): 14 s (16 k-points, spin-polarised) and 20 s (84 k-points) on 16 vCPUs (AMD EPYC).", "r²SCAN single point (40 atoms, 12 k-points): 19 s on 4 vCPUs (AMD EPYC).", "r²SCAN relaxation (40 atoms, 16 k-points, 7 steps): 18 s on 16 vCPUs (AMD EPYC).", "r²SCAN single point with band energies, 2 runs (40 atoms, 16 k-points): 11 s (bands at 5 k-points) and 30 s (bands at 57 k-points) on 16 vCPUs (AMD EPYC).", "r²SCAN+SOC single point with band energies (40 atoms, 12 k-points, bands at 12 k-points): 29 s on 16 vCPUs (AMD EPYC).", "Together these used 36 vCPU-minutes."]}}